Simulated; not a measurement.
{"formula": "LaBiF6", "space_group": "Amm2", "property": "orbital make-up of the electronic states", "method": {"name": "r²SCAN, with Löwdin's projections of the states", "program": "our DFT code", "known_error": "In our tests on 61 crystals, our DFT code and VASP agreed within 0.05 eV on a centre and 1 point on a share nine times in ten, but another choice of orbitals often changes a share by 10 to 60% of itself, and typically moves a centre by 0.1 eV, or by 0.3 for an early metal's d and 0.7 for a metal's p."}, "notes": ["Our DFT code projects the states on free atoms' orbitals, made orthogonal by Löwdin's method, and our own script averages over energy, so counts and shares are approximate.", "A shell's centre is the mean energy of the middle 80% of its filled states, over all its element's atoms, and its marks are the means around their 10% and 90% points. Its count includes its share of the bonds, so a formally empty shell has one too.", "What a shell has below the lowest energy that is counted, as in the 2s bands of N, O and F, is left out, so its count can be short.", "Energies are from the valence-band top, and states are counted down to −12 eV, or −17 for Bi 6s. A shell may have gaps between its marks, so its centre is a mean and needn't be a level. Weight in a distant band can pull a mark far out, and the centre too.", "The shares of the highest filled and the lowest empty state are means over any states that are degenerate with them. Those within 0.3 eV can differ, since a flatter band nearby can outweigh that state.", "The rest of the states lies in shells that aren't named, such as most elements' outer s, or in no orbital, as between the atoms. Most metals' empty p shells aren't projected on, so their neighbours' counts and shares take in part of that weight.", "The d shell of La is wide enough to take in part of the neighbours' states, so its weight in the filled states can be too high.", "The f shell of La is empty in the free atom, so its count is mixed in from other states, and its weight in the filled states depends much on the projection.", "r²SCAN puts the empty f levels of La too low, so their share of the lowest empty states can be too high.", "These states are calculated without spin–orbit coupling, which would split Bi 6p.", "The remaining notes are on the crystal's structure and ground state.", "Without spin–orbit coupling, the gap in r²SCAN of a compound of Pb, Bi or Po can be far wider than the real one, as it is in PbTe and Bi₂Te₃.", "With spin–orbit coupling a gap in r²SCAN is usually too narrow, so it needn't be nearer the real one than the gap without."], "values": {"filled_shells": {"La 5d": {"electrons_per_atom": 0.9, "centre_eV": -2.91, "lower_mark_eV": -3.9, "upper_mark_eV": -1.7}, "La 4f": {"electrons_per_atom": 0.2, "centre_eV": -2.12, "lower_mark_eV": -3.3, "upper_mark_eV": -1.1}, "Bi 6s": {"electrons_per_atom": 1.9, "centre_eV": -6.83, "lower_mark_eV": -8.6, "upper_mark_eV": -0.3}, "Bi 6p": {"electrons_per_atom": 0.9, "centre_eV": -3.57, "lower_mark_eV": -4.1, "upper_mark_eV": -2.2}, "F 2p": {"electrons_per_atom": 5.6, "centre_eV": -2.11, "lower_mark_eV": -3.7, "upper_mark_eV": -1.0}}, "shares_within_0.3_eV_of_the_valence_band_top_percent": {"F 2p": 75, "Bi 6s": 22, "Bi 6p": 1, "the rest": 1}, "shares_within_0.3_eV_of_the_conduction_band_bottom_percent": {"Bi 6p": 71, "F 2p": 11, "La 4f": 4, "La 5d": 2, "Bi 6s": 1, "the rest": 11}, "shares_of_the_highest_filled_state_percent": {"F 2p": 75, "Bi 6s": 23, "Bi 6p": 1, "the rest": 1}, "shares_of_the_lowest_empty_state_percent": {"Bi 6p": 72, "F 2p": 10, "La 5d": 3, "La 4f": 2, "Bi 6s": 1, "the rest": 13}}, "structure": {"cell": {"a": 7.31, "b": 3.891, "c": 7.818}, "sites": [["La", "2a", 0, 0, 0], ["Bi", "2b", 0.5, 0, 0.4684], ["F", "2a", 0, 0, 0.6919], ["F", "2b", 0.5, 0, 0.752], ["F", "4c", 0.1796, 0, 0.3885], ["F", "4c", 0.3282, 0, 0.0594]], "relaxed_in": "r²SCAN", "starting_structure": "a calculated one, made by putting other elements into a structure from the Materials Project or the Crystallography Open Database and relaxing it with the learned potential PET-OMat"}, "ground_state": {"method": "r²SCAN", "program": "our DFT code", "energy_above_hull_meV_per_atom": 22, "magnetic_order": "none"}, "run_times": {"this_property": ["Our DFT code, r²SCAN single point with density of states (8 atoms, 196 k-points, 2,048-point k-mesh for the density of states): 36 s on 16 vCPUs (AMD EPYC)."]}}